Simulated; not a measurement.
{"film": "amorphous In–Ga–Zn oxide (In:Ga:Zn = 2:2:1)", "defect": "one added H", "method": "Plane-wave PAW DFT in VASP 6.6.1, with the potentials In_d, Ga_d_GW, Zn, O and H, at 450 eV, in a periodic amorphous cell of about 72 metal atoms, made self-consistent at the one k-point (¼, ¼, ¼). Each run begins with a rough one in PBEsol, which in a charged cell gives a BRMIX warning, as it starts from neutral atoms. Every run is a single point at a structure that r²SCAN relaxed in our DFT code, in a cell that a learned potential had quenched. A defect's structure is a minimum from a search about one site. It needn't be the lowest there, nor its charge the stable one. The cell has one defect for about 100 O, and a uniform background cancels any charge. Its O are matched to the perfect film's by the least movement, which also names any vacant site, and a distance from the defect is from the nearest of that site and its H. The O K edge is the absorption of X-rays by one O's 1s electron, in the dipole approximation, as the mean of three polarisations. The cell is made self-consistent, without spin, with a whole 1s electron or half of one taken from that O and from the cell, in the meta-GGA r²SCAN or LAK. With that density held, the empty levels are found at four special k-points. A line's energy is its level, plus the cost in total energy of the whole hole in the same functional, plus one constant for each method, which puts crystalline ZnO's highest peak at 537.6 eV, the median of seven published spectra, which span 1.1 eV. Lines are Gaussians, 1 eV wide at half height, and there are no vibrations or excitations of a second electron. Everything is for 528 to 548 eV. The edge is where the cross-section first reaches 0.25 Mb, the mean energy is weighted by it, and a peak is a maximum that stands out by 3% of the highest. An initial-state shift is the depth of r²SCAN's 1s level with no hole, less the mean in the perfect cell. For that, the levels of the half of the atoms that lie furthest from the defect are aligned with the perfect cell's. The O is the hydroxyl's, or at a vacancy the one within 4 Å whose level the vacancy changes most, up or down. It's compared with the O at the same site of the perfect film. A film's spectrum would be the mean over all its O. The initial-state shifts aren't corrected for the charged defect's periodic images or background. In, Ga and Zn count as bonded to O within 2.65, 2.35 and 2.5 Å, and to H within 2.45, 2.2 and 2.25, and H to O within 1.3.", "film's_making": "The film is modelled by 8 cubic, periodic and stoichiometric cells of 168 atoms, with no surface and no hydrogen of their own. A learned potential cooled each from a melt, at 10 K/ps from 1,900 to 700 K, at no pressure. r²SCAN relaxed the cells to zero pressure, though a cube keeps a shear stress of about 1 GPa, and aged them: it put a vacancy (neutral, and +2) or a proton at each O, or a hydride beside each metal atom, relaxed, undid that and relaxed again, and kept any form that was over 0.04 eV lower with no O–O or metal–metal bond. A wider search can still find lower ones. A sputtered or ALD film isn't made so, and its structure may differ.", "known_errors": "At three sites in r²SCAN with a whole hole, a 3×3×3 mesh in place of the four k-points changed the cross-section by 1% on average, and moved the edge and peaks by at most 0.1 eV, though a faint peak can come or go. No larger cell was tried, and no second code has repeated a spectrum.", "lab_check": "Six measured peaks of crystalline β-Ga₂O₃, In₂O₃ and Mg(OH)₂ were compared with our nearest ones. On the scale that we had fixed beforehand, from the highest peaks of ZnO and MgO, r²SCAN's with a whole hole were 1.0 eV off on average, or 30% of the peaks' spacing, which misses our bar of 15%. That matched different peaks of MgO, so after seeing the spectra we set the scale here on ZnO alone. On it the miss is 0.5 eV (15%) with a whole hole in either functional, which is no fresh test. Half a hole does as well on the oxides, but gives no separate first peak in the hydroxide. The heights weren't checked, and we found no measured spectrum of a film like these or of a defect.", "series": "O K edges: added H atoms in amorphous In–Ga–Zn oxide (In:Ga:Zn = 2:2:1)", "cell": {"name": "cell 7, site 162", "atoms_with_no_defect": "In28 Ga28 Zn14 O98", "side_Å": 12.85, "film's_density_g/cm³": 5.88}, "charge": "+1", "hydrogen_is": "a hydroxyl", "atoms_within_4_Å_of_the_defect_or_described_below,_by_their_numbers_in_this_cell,_xyz_in_Å": "H 168: 0.00 0.00 0.00; O 142: -0.39 0.56 0.70; O 162: 1.40 0.32 -1.43; O 155: -1.67 -0.80 -1.25; Ga 36: -0.35 2.38 0.04; O 106: 0.73 -2.32 -0.65; Zn 66: 0.73 0.52 2.41; In 15: -2.56 0.03 0.85; Ga 52: 2.77 0.56 -0.22; In 6: -0.28 0.48 -2.82; O 108: -1.03 2.13 -1.68; Ga 43: -1.06 -2.58 -1.13; O 128: 0.76 -1.36 2.64; Ga 51: 1.96 -1.52 -1.95; O 95: 2.70 0.64 1.70; O 70: 1.34 2.98 0.21; O 86: 3.26 -1.27 -0.42; O 98: -2.46 -1.78 1.79; In 16: -0.68 -2.82 2.03; O 94: -1.73 2.95 1.10; O 105: 0.65 -1.46 -3.39; O 164: 0.20 2.15 3.09; O 133: -3.66 1.22 -0.39", "O": "atom 142", "is": "a hydroxyl's O", "neighbours_(and_how_many_O_each_metal_has)": "Ga at 1.93 Å (4 O), Zn at 2.05 Å (4 O), In at 2.24 Å (6 O); H at 0.980 Å", "from_the_defect_Å": 0.98, "in_the_perfect_film": "Ga at 1.83 Å (4 O), Zn at 1.92 Å (4 O), In at 2.07 Å (5 O)", "moved_from_there_Å": 0.08, "initial-state_shift_in_r²SCAN_eV": 1.27, "of_which_the_change_from_the_perfect_film_eV": 1.87, "absorption_in_the_perfect_film": {"cross-section_in_Mb_at_every_0.5_eV_from_528_eV": {"r²SCAN, whole hole": "0.00 0.00 0.00 0.00 0.01 0.03 0.07 0.14 0.26 0.42 0.55 0.62 0.67 0.66 0.68 0.80 0.93 1.02 1.05 1.04 0.99 0.90 0.75 0.63 0.54 0.45 0.42 0.43 0.45 0.48 0.44 0.38 0.33 0.31 0.29 0.28 0.29 0.29 0.30 0.31 0.33", "r²SCAN, half a hole": "0.00 0.00 0.00 0.01 0.02 0.05 0.10 0.17 0.26 0.37 0.50 0.58 0.60 0.61 0.65 0.72 0.82 0.97 1.12 1.23 1.29 1.19 1.05 0.94 0.76 0.63 0.57 0.55 0.59 0.60 0.55 0.47 0.42 0.39 0.36 0.36 0.35 0.35 0.34 0.36 0.37", "LAK, whole hole": "0.00 0.00 0.00 0.00 0.01 0.03 0.08 0.15 0.26 0.41 0.52 0.58 0.64 0.66 0.72 0.83 0.91 0.97 0.99 0.97 0.95 0.89 0.73 0.61 0.53 0.45 0.42 0.42 0.45 0.46 0.41 0.35 0.32 0.30 0.28 0.27 0.28 0.29 0.29 0.30 0.33"}, "peaks_in_eV_(and_Mb)": {"r²SCAN, whole hole": "537.1 (1.05), 542.5 (0.48)", "r²SCAN, half a hole": "537.9 (1.29), 542.3 (0.61)", "LAK, whole hole": "536.9 (0.99), 542.4 (0.47)"}, "edge_eV": {"r²SCAN, whole hole": 531.97, "r²SCAN, half a hole": 531.94, "LAK, whole hole": 531.95}, "mean_energy_eV": {"r²SCAN, whole hole": 538.58, "r²SCAN, half a hole": 538.97, "LAK, whole hole": 538.56}}, "absorption_with_the_defect": {"cross-section_in_Mb_at_every_0.5_eV_from_528_eV": {"r²SCAN, whole hole": "0.00 0.00 0.00 0.00 0.00 0.00 0.00 0.00 0.00 0.00 0.02 0.05 0.12 0.26 0.45 0.62 0.84 1.10 1.26 1.50 1.75 1.71 1.47 1.14 0.88 0.73 0.59 0.47 0.47 0.47 0.45 0.40 0.36 0.31 0.29 0.31 0.31 0.29 0.27 0.26 0.26", "r²SCAN, half a hole": "0.00 0.00 0.00 0.00 0.00 0.00 0.00 0.00 0.00 0.01 0.04 0.08 0.14 0.25 0.36 0.44 0.51 0.56 0.71 0.97 1.16 1.35 1.77 1.97 1.73 1.36 0.96 0.79 0.74 0.70 0.64 0.57 0.49 0.42 0.41 0.41 0.37 0.34 0.32 0.32 0.33", "LAK, whole hole": "0.00 0.00 0.00 0.00 0.00 0.00 0.00 0.00 0.00 0.00 0.01 0.05 0.11 0.23 0.41 0.58 0.84 1.17 1.34 1.52 1.69 1.63 1.36 1.05 0.83 0.71 0.60 0.49 0.47 0.48 0.46 0.41 0.36 0.32 0.29 0.29 0.31 0.29 0.27 0.25 0.25"}, "peaks_in_eV_(and_Mb)": {"r²SCAN, whole hole": "538.2 (1.77)", "r²SCAN, half a hole": "539.4 (1.97)", "LAK, whole hole": "538.1 (1.70)"}, "edge_eV": {"r²SCAN, whole hole": 534.47, "r²SCAN, half a hole": 534.51, "LAK, whole hole": 534.56}, "mean_energy_eV": {"r²SCAN, whole hole": 539.52, "r²SCAN, half a hole": 540.28, "LAK, whole hole": 539.53}}, "change_from_the_perfect_film_eV": {"edge": {"r²SCAN, whole hole": 2.5, "r²SCAN, half a hole": 2.58, "LAK, whole hole": 2.61}, "mean energy": {"r²SCAN, whole hole": 0.94, "r²SCAN, half a hole": 1.31, "LAK, whole hole": 0.97}}, "run_times": ["r²SCAN ground state, with core levels and field gradients, in VASP, 2 runs (168 to 169 atoms): 500 to 848 s each on 16 vCPUs (AMD EPYC, Intel Xeon).", "r²SCAN single point with a core hole, and its absorption at that density, in VASP, 2 runs (168 to 169 atoms): 2,344 to 2,764 s each on 16 vCPUs (AMD EPYC).", "r²SCAN single point with half a core hole, and its absorption at that density, in VASP, 2 runs (168 to 169 atoms): 2,208 to 2,713 s each on 16 vCPUs (AMD EPYC).", "LAK single point with a core hole, and its absorption at that density, in VASP, 2 runs (168 to 169 atoms): 2,731 to 3,235 s each on 16 vCPUs (AMD EPYC).", "LAK ground state, with core levels and field gradients, in VASP, 2 runs (168 to 169 atoms): 892 to 896 s each on 16 vCPUs (AMD EPYC, Intel Xeon)."]}